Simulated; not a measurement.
{"formula": "Pd2Se3", "space_group": "Cmcm", "property": "relaxed structure and formation energy", "method": {"name": "r²SCAN+rVV10", "program": "dft", "known_error": "On layered crystals in our tests, it missed measured formation enthalpies by 0.08 eV per atom and volumes by 1.9% on average. Its competing phases and elements may have used one too. Put on one zero, their energies agreed within 0.13 meV per atom in nine of ten, but about one magnetic run in fifty ended in another state."}, "notes": ["A learned potential took the relaxation's first steps, and DFT finished it. No distortion of lower symmetry was looked for, except any that an order of spins or orbitals brings, so the crystal may be unstable against one.", "The hull is built from a list of measured and predicted phases of these elements, in the same method. Most of those were relaxed by a learned potential and then loosely by DFT, which in a few left the potential's cell as it was.", "In our tests the cohesive energies of 22 transition metals missed by 0.4 eV per atom on average, and a compound carries its elements' errors in proportion.", "A label such as Se1 counts that element's sites, in the structure's order.", "The formation energy is relative to fcc Pd (ferromagnetic in r²SCAN+rVV10, unlike the real metal; the moments lower that metal by about 10 meV per Pd atom) and trigonal Se."], "caution": "Some of these results are doubtful; see the notes after them.", "values": {"formation_energy_eV_per_atom": -0.318, "energy_above_hull_meV_per_atom": 27, "cohesive_energy_eV_per_atom": 3.72, "band_gap_eV": 0.31, "gap_is_direct": false, "least_direct_gap_eV": 0.41, "density_g_per_cm3": 6.57, "volume_Å3_per_atom": 22.74, "magnetic_order": "none", "dimensions_of_bonding": 2, "is_polar": false, "nearest_neighbours_Å": {"Se–Se": 2.37, "Pd–Se": 2.44}, "neighbours": {"Pd": "4 Se (2 at 2.44 and 2 at 2.51 Å) and 4 Pd (2 at 2.93 and 2 at 3.05 Å) [PdSe₄ square]", "Se1": "4 Pd at 2.51 Å", "Se2": "1 Se at 2.37 Å and 2 Pd at 2.44 Å"}, "lowest_mixture_of_other_formulas": [{"formula": "PdSe2", "space_group": "P-3m1", "share_of_atoms": 0.6, "formation_energy_eV_per_atom": -0.323, "structure_is_by_analogy": true}, {"formula": "PdSe", "space_group": "P4_2/m", "share_of_atoms": 0.4, "formation_energy_eV_per_atom": -0.378, "structure_is_from": "the Materials Project"}], "energy_above_that_mixture_meV_per_atom": 27}, "structure": {"cell": {"a": 6.091, "b": 12.762, "c": 5.851}, "sites": [["Pd", "8d", 0.25, 0.25, 0], ["Se", "4c", 0, 0.1435, 0.25], ["Se", "8g", 0.1949, 0.4011, 0.25]], "relaxed_in": "r²SCAN+rVV10", "before_relaxation": {"source": "a calculated one from the Open Quantum Materials Database", "space_group": "Cmcm", "cell": {"a": 6.122, "b": 13.157, "c": 5.93}, "sites": [["Pd", "8d", 0.25, 0.25, 0], ["Se", "4c", 0, 0.1456, 0.25], ["Se", "8g", 0.1956, 0.397, 0.25]]}}, "notes_on_the_results": {"notes": ["With a gap as narrow as this crystal's, r²SCAN+rVV10 can put the wrong valley lowest, as it does in Ge.", "Through its 4 Se, Pd shares edges with 2 Pd, and corners with 4 Pd (Pd–Se–Pd 75 to 114°).", "The strongest bonds, judged by their lengths, form layers, and the shortest contact between those is Se–Se at 3.61 Å.", "The PdSe₂ in the mixture lies 9 meV per atom below a measured form, which is in space group Pbca (COD 1539273).", "Another structure of this formula, one from OQMD in space group Pmmn, lies 8 meV per atom above the crystal.", "No moments survive from a start with parallel spins.", "The band gap is indirect, from the zone-boundary point k = (0, 1, 0) to a point near k = (0.6, 0, 0.45). The least direct gap lies at the zone-boundary point k = (0, 1, 0). Here k is in the reciprocal axes of the conventional cell.", "In r²SCAN+rVV10, a gap as narrow as this crystal's is often half the real one, or less."]}, "run_times": {"relaxation_and_ground_state": ["The learned potential PET-MAD, first guess at the structure, which DFT may not use (10 atoms): 13 s on 4 vCPUs (Intel Xeon).", "r²SCAN+rVV10 single point, 4 runs (10 atoms): from 5 s (48 k-points, light settings) to 19 s (256 k-points) on 4 vCPUs (AMD EPYC), summing to 43 s.", "r²SCAN+rVV10 relaxation, 3 runs (10 atoms): from 5 s (96 k-points, 2 steps) to 7 s (200 k-points, 2 steps) on 16 vCPUs (AMD EPYC), summing to 19 s.", "r²SCAN+rVV10 single point with band energies (10 atoms, 90 k-points, bands at 115 k-points): 10 s on 16 vCPUs (AMD EPYC).", "r²SCAN+rVV10 single point with band energies, 2 runs (10 atoms, 90 k-points): 14 s (bands at 15 k-points) and 17 s (bands at 28 k-points) on 4 vCPUs (AMD EPYC).", "Together these used 14 vCPU-minutes."]}}